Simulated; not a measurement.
{"formula": "Cs2AmS3", "space_group": "C2/m", "property": "magnetic ground state among collinear orders", "method": {"name": "r²SCAN+rVV10", "program": "dft", "known_error": "On compounds of Ce, Yb and the actinides in our tests, it told rightly whether a magnet has a net moment or is an antiferromagnet in 29 of 41, and gave moments to 30 of 43 that have no magnetic order."}, "notes": ["The moments are spins alone, and a site's is that within a sphere whose radius is about 0.4 of its atom's shortest bond.", "A label such as S1 counts that element's sites, in the structure's order.", "The values with spin–orbit coupling rest on a further run, with no atom moved and the spins started along c. All the others leave it out.", "Nearly all the compounds of Am from which the hull is built are copies of like elements' compounds, so a missing competing phase is likelier than usual.", "A partly filled 5f shell has several states in r²SCAN, and a calculation can end in one that is up to 0.1 eV per atom above the lowest, with another gap and another ranking of the magnetic orders. In our tests against measurement, r²SCAN bound trivalent americium too weakly, by about 0.8 eV for each Am atom, and tetravalent by 0.4. So it can make americium divalent where it really isn't.", "The moments on americium are the spins alone, without the orbital moment. In trivalent americium, the usual kind, the orbital moment cancels the spin, so americium may really have no moment.", "r²SCAN puts the filled 5f levels of americium too high and the empty ones too low, which can close a gap.", "r²SCAN+rVV10 can give a metal moments that are too large, or that the real one lacks, and can choose the wrong order."], "caution": "Some of these results are doubtful; see the notes after them.", "values": {"magnetic_order": "antiferromagnetic", "kind_of_order_is_decided_in_this_method": false, "net_moment_μB_per_formula_unit": 0.0, "site_moments_μB": {"Am": [5.56, -5.56], "S1": [0.25, -0.25], "S2": [0.24, -0.24]}, "with_spin_orbit": {"sizes_of_spin_moments_μB": {"Am": 5.3, "S": 0.21}}, "without_it_on_the_same_k_points": {"sizes_of_spin_moments_μB": {"Am": 5.55, "S": 0.24}}, "list_of_orders": [{"order": "parallel spins", "energy_meV_per_magnetic_atom": 0}, {"order": "the ground state's order (spins opposed in none of the Am–Am pairs at 4.32 Å, none at 4.39 Å and half at 8.29 Å)", "energy_meV_per_magnetic_atom": 0.2}, {"order": "spins opposed in none of the Am–Am pairs at 4.32 Å, none at 4.39 Å and all at 8.29 Å", "energy_meV_per_magnetic_atom": 0.4}, {"order": "spins opposed in none of the Am–Am pairs at 4.32 Å, all at 4.39 Å and all at 8.29 Å", "energy_meV_per_magnetic_atom": 62}, {"order": "spins opposed in all of the Am–Am pairs at 4.32 Å, none at 4.39 Å and none at 8.29 Å", "energy_meV_per_magnetic_atom": 119}]}, "structure": {"cell": {"a": 7.544, "b": 13.007, "c": 8.323, "beta": 107.8}, "sites": [["Cs", "2a", 0, 0, 0], ["Cs", "2d", 0, 0.5, 0.5], ["Cs", "4g", 0, 0.3528, 0], ["Am", "4h", 0, 0.1683, 0.5], ["S", "4i", 0.1691, 0, 0.6832], ["S", "8j", 0.2335, 0.1973, 0.3075]], "relaxed_in": "r²SCAN+rVV10", "starting_structure": "a guess, made by putting other elements into a known structure and scaling its cell"}, "ground_state": {"method": "r²SCAN+rVV10", "program": "dft", "energy_above_hull_meV_per_atom": 117}, "notes_on_the_results": {"notes": ["By their coarse meshes of k-points, the list's energies can be several meV off.", "The magnetic order is undecided, since the lowest states are too close to rank with confidence. One of them has a net moment of 5.0 μB per formula unit, and the values are for another. Spins are parallel out to 7.54 Å, and opposed in half of the Am–Am pairs at 8.30 Å and in half at 8.32 Å. The spins form (001) layers 7.9 Å apart, two up and two down.", "This is the lowest state found from 11 collinear starts. The list's distances and energies, per Am, are from rougher runs with fewer k-points, on the structure relaxed from parallel spins. With the two compared states relaxed and with the full k-points, this state lies 3.7 meV per Am below parallel spins. The list leaves out further states, from +63 up.", "In its magnetic order, a distortion shifts atoms by up to 0.02 Å, which is averaged out in the structure that is given. Before that averaging, Am has 6 S at 2.72 to 2.80 Å.", "Spin–orbit coupling takes the ground state's density of states at the Fermi level from 0.38 to 0.47 per eV per atom."]}}